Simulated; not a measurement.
{"formula": "CsAuI2Cl2", "space_group": "P2_1/c", "property": "electric field gradients and quadrupole couplings", "method": {"name": "r²SCAN+rVV10", "program": "dft", "known_error": "These runs use's own PAW data, which differ from the ground state's."}, "notes": ["The gradients are for atoms at rest. Vzz is the tensor's principal value of largest size. A coupling is the size of eQVzz/h, for the isotope's tabulated quadrupole moment Q (Stone, IAEA, INDC(NDS)-0833, 2021).", "Spin–orbit coupling is left out, which can move the gradients at and beside Au and I. In our tests it moved some heavy elements' by next to nothing, and Bi's in Bi₂Se₃ by over half.", "The remaining notes are on the crystal's structure and ground state.", "In our tests on compounds of Rh, Ir, Pd, Pt or Au with oxygen or a halogen, the gap in r²SCAN+rVV10 was typically 30 to 50% narrower than HSE06's, which may itself be too wide."], "structure": {"cell": {"a": 8.336, "b": 6.884, "c": 10.825, "beta": 128.24}, "sites": [["Cs", "2a", 0, 0, 0], ["Au", "2d", 0.5, 0, 0.5], ["I", "4e", 0.1252, -0.0012, 0.4108], ["Cl", "4e", 0.4208, 0.7519, 0.8293]], "relaxed_in": "r²SCAN+rVV10", "starting_structure": "a calculated one, made by putting other elements into a structure from the Materials Project or the Crystallography Open Database and relaxing it with the learned potential PET-OMat"}, "values": {"sites": {"Cs": {"Vzz_1e21_V_per_m2": -5.5, "asymmetry": 0.64, "isotope": "133Cs", "quadrupole_coupling_size_MHz": 0.456, "highest_NQR_line_MHz": 0.093}, "Au": {"Vzz_1e21_V_per_m2": 10.1, "asymmetry": 0.49, "Vzz_axis": "at 90° to its shortest bond (to Cl)", "isotope": "197Au", "quadrupole_coupling_size_MHz": 134, "highest_NQR_line_MHz": 69.4}, "I": {"Vzz_1e21_V_per_m2": 85.3, "asymmetry": 0.13, "isotope": "127I", "quadrupole_coupling_size_MHz": 1419, "highest_NQR_line_MHz": 424}, "Cl": {"Vzz_1e21_V_per_m2": 28.2, "asymmetry": 0.12, "isotope": "35Cl", "quadrupole_coupling_size_MHz": 55.7, "highest_NQR_line_MHz": 27.9}}}, "ground_state": {"method": "r²SCAN+rVV10", "program": "dft", "energy_above_hull_meV_per_atom": 79, "magnetic_order": "none"}, "notes_on_the_results": {"notes": ["By Löwdin's projections in the DFT code, Au's d orbitals hold 9.38 electrons, and dxy + dx²−y² − (dxz + dyz)/2 − dz² is −0.47, with z along the axis of Vzz. These counts move charge from anions to cations, so they compare only between sites with like neighbours, and to about 0.03 electron. A positive imbalance makes Vzz more positive, but uneven p orbitals, which aren't counted, often outweigh it.", "The gradient at Au is less sure than the known error says. Those of linear gold(I) were 11 to 38% too small, and those of square-planar gold(III) up to 1.9 mm/s off, most of all where the measured one is near zero."]}, "run_times": {"this_property": ["r²SCAN+rVV10 single point with electric field gradients (12 atoms, 90 k-points): 57 s on 4 vCPUs (Intel Xeon).", "r²SCAN+rVV10 single point (12 atoms, 90 k-points): 16 s on 16 vCPUs (Intel Xeon).", "Together these used 8.1 vCPU-minutes."]}}